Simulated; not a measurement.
{"formula": "Ti3Se4", "space_group": "P6_3/m", "property": "magnetocrystalline anisotropy and orbital moments", "method": {"name": "r²SCAN with spin–orbit coupling, in the projected form, by second variation, summed by tetrahedra, without the spins' canting", "program": "dft", "known_error": "On 20 ferromagnetic metals in our tests, given their measured structures and orders, it had the measured easy direction for 16 and the anisotropy constant within a factor of two for 10, but another order can reverse its sign. r²SCAN has no unique form for spins that can tilt. On 60 random magnets with small cells, in the DFT code but with smearing, older PAW data and coarser k-meshes, the spin–orbit part in its multicollinear form, which we trust less, differed from the projected form's by a median of 21%, and had the other sign for 6."}, "notes": ["The anisotropy is for 0 K, and includes the dipolar energy. We haven't tested the orbital moments against measurements.", "The remaining notes are on the crystal's structure and ground state.", "Without a U, r²SCAN can turn an insulating sulfide or selenide with moments into a metal, as r²SCAN did GaV₄S₈ in our tests, though most such metals had no gap in HSE06 either."], "caution": "The crystal's structure or ground state is in some doubt; see the notes after the results.", "values": {"anisotropy_constant_MJ_per_m3": 0.0053, "anisotropy_energy_meV_per_magnetic_atom": 0.0025, "easy_axis": "c", "hard_axis": "[0.58 1 0]", "direction_is_clear_of_the_k_point_error": false, "orbital_moments_μB": {"spins along c": {"Ti": -0.006}, "spins along [1 −0.11 0]": {"Ti": -0.008}}}, "structure": {"cell": {"a": 9.889, "c": 3.606}, "sites": [["Ti", "6h", 0.4881, 0.1278, 0.25], ["Se", "2c", "1/3", "2/3", 0.25], ["Se", "6h", 0.3506, 0.3018, 0.25]], "relaxed_in": "r²SCAN", "starting_structure": "a calculated one from the Materials Project"}, "ground_state": {"method": "r²SCAN", "program": "dft", "energy_above_hull_meV_per_atom": 0, "magnetic_order": "ferrimagnetic", "kind_of_order_is_decided_in_this_method": false}, "notes_on_the_results": {"notes": ["In the calculated order, spins are parallel out to 3.21 Å, and opposed in all of the Ti–Ti pairs at 3.31 Å and in none at 3.61 Å. The real crystal's pattern can be another.", "Spin–orbit coupling is added to the collinear state by second variation. In r²SCAN the spin moments within atomic spheres are Ti 0.55, 0.08 and −0.59 μB.", "The easiest direction comes out as c. Spins along [1 −0.11 0] cost 0.0025 meV per magnetic atom more, and along [0.58 1 0], the hardest, 0.0374. The barrier between the first two is K = 0.0053 MJ/m³, to within about 0.0051 from the k-points and how they are summed. K is too near its error, so which direction is easier isn't settled. The order has less symmetry than the crystal, and these directions are for one of its domains.", "In meV per magnetic atom, the energy along [1 −0.11 0] less that along c is made of −0.0039 from spin–orbit coupling in second variation with smearing, +0.0049 from removing the smearing and +0.0015 from the dipolar fields between the atoms (without a sample's shape). Half the change in each element's spin–orbit energy is Ti −0.0053, Se +0.0018. That splits what two elements cause together equally between them, and would add up to the first part if second order were exact. The shares leave out what removing the smearing adds, so they are at best a rough guide to which element causes the anisotropy.", "Orbital moments are means over a site's atoms, projected on orthogonalised (Löwdin) atomic orbitals, in second variation, and positive where parallel to the atom's spin.", "The dipolar part is summed over the spin density of the run without spin–orbit coupling. It leaves out each atom's field on itself, taking an atom to be all the points that lie nearest to it.", "In its projected form, r²SCAN sees the spin density only along the direction that is being tested, so a tilt of the spins away from that direction has no exchange field. Symmetry lets the spins cant when they lie along some of these directions. The projected form leaves out the energy of that canting, which can exceed the whole anisotropy, and reverse its sign.", "The finest k-mesh has 1,152 points. The directions' energies are summed on it by tetrahedra, which have no smearing but converge more slowly with the k-mesh. The density, the spin and orbital moments and the elements' shares have a Gaussian smearing of 0.1 eV. The PAW data and the cutoff, of 495 eV, are the defaults of the DFT code.", "The remaining notes are on the crystal's structure and ground state.", "Only some starts reach its moments, and DFT often gives such a metal moments that the real one lacks, so this one's may not be real.", "In its magnetic order, a distortion strains the crystal by up to 0.3% and shifts atoms by up to 0.02 Å, which is averaged out in the structure that is given."]}, "run_times": {"this_property": ["r²SCAN single point (14 atoms, 144 k-points, spin-polarised): 68 s on 8 vCPUs (Intel Xeon).", "NumPy and SciPy, dipolar sum over the spin density: 10 s on 8 vCPUs (Intel Xeon).", "r²SCAN single point with force-theorem magnetic anisotropy, continued from the converged state (14 atoms, 144 k-points, 1,152-point k-mesh for the non-self-consistent bands, spin-polarised): 17 min on 8 vCPUs (Intel Xeon).", "Together these used 2.4 vCPU-hours."]}}